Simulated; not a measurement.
{"formula": "Ga6(BO3)5F3", "space_group": "P6_3/m", "property": "electric field gradients and quadrupole couplings", "method": {"name": "r²SCAN", "program": "dft", "known_error": "In our tests on 74 crystals, 83 quadrupole couplings of various elements lay typically 10% from the measured ones, and within 25% four times in five, though small ones can be far off."}, "notes": ["The gradients are for atoms at rest. Vzz is the tensor's principal value of largest size. A coupling is the size of eQVzz/h, for the isotope's tabulated quadrupole moment Q (Stone, IAEA, INDC(NDS)-0833, 2021). A site's number counts its element's sites in the structure's order.", "The remaining notes are on the crystal's structure and ground state.", "The gap in r²SCAN is typically 20 to 30% too narrow, by our tests."], "caution": "Some of these results are doubtful; see the notes after them.", "structure": {"cell": {"a": 8.759, "c": 8.458}, "sites": [["Ga", "12i", 0.0133, 0.3493, 0.074], ["B", "4f", "1/3", "2/3", 0.5513], ["B", "6h", 0.2333, 0.2295, 0.25], ["O", "6h", 0.3049, 0.1214, 0.25], ["O", "12i", 0.085, 0.8054, 0.1067], ["O", "12i", 0.1538, 0.5635, 0.5529], ["F", "6h", 0.1133, 0.5052, 0.25]], "relaxed_in": "r²SCAN", "starting_structure": "a guess, made by putting other elements into another crystal's structure, and relaxing or resizing it with learned potentials"}, "values": {"sites": {"Ga": {"Vzz_1e21_V_per_m2": 2.23, "asymmetry": 0.25, "Vzz_axis": "at 85° to its shortest bond (to F)", "isotope": "69Ga", "quadrupole_coupling_size_MHz": 9.23, "highest_NQR_line_MHz": 4.66}, "B1": {"Vzz_1e21_V_per_m2": 2.58, "asymmetry": 0.0, "isotope": "11B", "quadrupole_coupling_size_MHz": 2.53, "highest_NQR_line_MHz": 1.26}, "B2": {"Vzz_1e21_V_per_m2": 2.52, "asymmetry": 0.06, "isotope": "11B", "quadrupole_coupling_size_MHz": 2.47, "highest_NQR_line_MHz": 1.24}, "O1": {"Vzz_1e21_V_per_m2": 6.62, "asymmetry": 0.91, "isotope": "17O", "quadrupole_coupling_size_MHz": 4.1, "highest_NQR_line_MHz": 1.1}, "O2": {"Vzz_1e21_V_per_m2": -8.85, "asymmetry": 0.66, "isotope": "17O", "quadrupole_coupling_size_MHz": 5.48, "highest_NQR_line_MHz": 1.53}, "O3": {"Vzz_1e21_V_per_m2": -6.83, "asymmetry": 0.71, "isotope": "17O", "quadrupole_coupling_size_MHz": 4.23, "highest_NQR_line_MHz": 1.17}, "F": {"Vzz_1e21_V_per_m2": -8.16, "asymmetry": 0.58}}}, "ground_state": {"method": "r²SCAN", "program": "dft", "energy_above_hull_meV_per_atom": 0, "magnetic_order": "none"}, "notes_on_the_results": {"notes": ["By Löwdin's projections, Ga's p orbital along the axis of Vzz holds 0.39 electrons, and the two across it 0.40 each on average. These counts move charge from anions to cations, so they compare only between sites with like neighbours, and to about 0.03 electron. In our tests an imbalance of under 0.2 electron followed the gradient poorly.", "Where the asymmetry is near 1, Vzz's sign and axis say little."]}, "run_times": {"this_property": ["r²SCAN single point with electric field gradients (58 atoms, 5×5×5 k-mesh): 15 s on 16 vCPUs (AMD EPYC).", "r²SCAN single point (58 atoms, 5×5×5 k-mesh): 41 s on 16 vCPUs (AMD EPYC).", "Together these used 15 vCPU-minutes."]}}